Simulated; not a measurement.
{"formula": "CsF4", "space_group": "P2_1/c", "property": "Bader charges", "method": {"name": "r²SCAN, with Bader's analysis of the density", "program": "our DFT code", "known_error": "In our tests on over 100 crystals, our DFT code's and VASP's mean charges of an element differed by 0.01 e in the median, and by about 0.3 e at most, in perchlorates, where our DFT code's match a calculation with all the electrons."}, "notes": ["Sites are numbered by element in the order of the structure's list, and are given only where an element's atoms differ by 0.05 e or more.", "A Bader charge is not an oxidation state: in a salt it's usually smaller, and in an alloy it also counts how the atoms share the space.", "Our own script averages the atoms' charges, and gives any maximum of the density on a bond between two like atoms of a non-metal or metalloid to those atoms.", "The remaining notes are on the crystal's structure and ground state.", "DFT overbinds the F₃⁻ ion. In our test of the free ion, F⁻ and F₂ bind by 1.03 eV in CCSD(T), but by 1.76 in r²SCAN and 1.24 in HSE06. So a crystal that holds it can seem more stable than it is, by about that difference for each ion. In our tests on three salts of Br₃⁻ and I₃⁻, which are measured from the solid halogens, r²SCAN and HSE06 differed by under 0.1 eV, against 0.6 to 0.7 for those of F₃⁻.", "The gap of a halide in r²SCAN is typically 25 to 35% too narrow, by our tests."], "caution": "The crystal's structure or ground state is in some doubt; see the notes after the results.", "values": {"mean_charges_e": {"Cs": 0.96, "F": -0.24}, "charges_of_unlike_sites_e": {"F1": -0.08, "F2": -0.38, "F3": -0.09, "F4": -0.4}, "mean_basin_volumes_Å3": {"Cs": 36.0, "F": 15.2}}, "structure": {"cell": {"a": 8.194, "b": 5.886, "c": 9.098, "beta": 111.79}, "sites": [["Cs", "4e", 0.2565, 0.1497, 0.2821], ["F", "4e", 0.04, 0.6087, -0.009], ["F", "4e", 0.1359, 0.5552, 0.4389], ["F", "4e", 0.32, 0.6553, 0.4092], ["F", "4e", 0.502, 0.2471, 0.6231]], "relaxed_in": "r²SCAN", "starting_structure": "a calculated one from the Open Quantum Materials Database"}, "ground_state": {"method": "r²SCAN", "program": "our DFT code", "energy_above_hull_meV_per_atom": 18, "magnetic_order": "none"}, "notes_on_the_results": {"notes": ["The basins leave out 5% of the cell, where the density is under 0.001 electrons per bohr³.", "The remaining notes are on the crystal's structure and ground state.", "The crystal's relaxation moved far from the starting structure."]}, "run_times": {"this_property": ["Our DFT code, r²SCAN single point with Bader charges (20 atoms, 96 k-points): 13 s on 16 vCPUs (Intel Xeon)."]}}